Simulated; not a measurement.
{"formula": "MoFe2Pt9", "space_group": "P4/mmm", "property": "magnetic ground state among collinear orders", "method": {"name": "r²SCAN", "program": "dft", "known_error": "On metals of V to Ni other than oxides and halides in our tests, it told rightly whether a magnet has a net moment or is an antiferromagnet in 82 of 96, made strong magnets' net moments 14% too large on average, and gave moments to 13 of 22 that have no magnetic order. Its competing phases and elements may have used any of our builds. Put on one zero, their energies agreed within 0.13 meV per atom in nine of ten, but about one magnetic run in fifty ended in another state."}, "notes": ["The moments are spins alone, and a site's is that within a sphere whose radius is about 0.4 of its atom's shortest bond.", "A label such as Pt4 counts that element's sites, in the structure's order.", "The values with spin–orbit coupling rest on a further run, with no atom moved and the spins started along c. All the others leave it out.", "The polarisation is averaged over about 0.1 eV.", "Moments that are too large can reverse the polarisation's sign, as they do in iron.", "r²SCAN puts the magnetic metals Cr, Fe and Co too low in energy beside many of their compounds, so one that has been made can seem unstable, most of all where that element is among its competing phases.", "In our tests r²SCAN made most magnetic metals' net moments too large, a few by over half. A weak moment can be several times too large, and even a large one may not be real."], "caution": "Some of these results are doubtful; see the notes after them.", "values": {"magnetic_order": "ferrimagnetic", "kind_of_order_is_decided_in_this_method": false, "net_moment_μB_per_formula_unit": 0.72, "magnetisation_T": 0.047, "site_moments_μB": {"Mo": 0.63, "Fe": [3.58, -3.58], "Pt4": [0.04, -0.04, 0.01, -0.01]}, "spin_polarisation_at_fermi_level_percent": 14, "with_spin_orbit": {"sizes_of_spin_moments_μB": {"Mo": 0.59, "Fe": 3.57}, "net_spin_moment_μB_per_formula_unit": 0.67}, "without_it_on_the_same_k_points": {"sizes_of_spin_moments_μB": {"Mo": 0.64, "Fe": 3.58}, "net_spin_moment_μB_per_formula_unit": 0.73}, "list_of_orders": [{"order": "the ground state's order (spins opposed in all of the Fe–Fe pairs at 3.77 Å, half at 3.91 Å and all at 7.92 Å)", "energy_meV_per_magnetic_atom": -31}, {"order": "spins opposed in none of the Fe–Fe pairs at 3.77 Å, half at 3.91 Å and all at 7.92 Å", "energy_meV_per_magnetic_atom": -30}, {"order": "spins opposed in none of the Fe–Fe pairs at 3.77 Å, half at 3.91 Å and none at 7.92 Å", "energy_meV_per_magnetic_atom": -26}, {"order": "spins opposed in all of the Fe–Fe pairs at 3.77 Å, half at 3.91 Å and none at 7.92 Å", "energy_meV_per_magnetic_atom": -21}, {"order": "parallel spins", "energy_meV_per_magnetic_atom": 0}]}, "structure": {"cell": {"a": 3.903, "c": 11.717}, "sites": [["Mo", "1a", 0, 0, 0], ["Fe", "2g", 0, 0, 0.3401], ["Pt", "1c", 0.5, 0.5, 0], ["Pt", "2e", 0, 0.5, 0.5], ["Pt", "2h", 0.5, 0.5, 0.3336], ["Pt", "4i", 0, 0.5, 0.1662]], "relaxed_in": "r²SCAN", "starting_structure": "a calculated one from the Alexandria database"}, "ground_state": {"method": "r²SCAN", "program": "dft", "energy_above_hull_meV_per_atom": 25}, "notes_on_the_results": {"notes": ["By their coarse meshes of k-points, the list's energies can be several meV off.", "The magnetic order is undecided, since the lowest states are too close to rank with confidence. One of them has opposed spins and no net moment, and the values are for another. Spins are opposed in all of the Fe–Fe pairs at 3.75 Å and in half at 3.90 Å.", "This is the lowest state found from 14 collinear starts. The list's distances and energies, per Fe, are from rougher runs with fewer k-points, on the structure relaxed from parallel spins. With the two compared states relaxed and with the full k-points, this state lies 35 meV per Fe below parallel spins. The list leaves out further states, from −17.6 up."]}}